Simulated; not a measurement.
{"formula": "Ag5Au2Zn", "space_group": "Pbam", "property": "Bader charges", "method": {"name": "r²SCAN, with Bader's analysis of the density", "program": "our DFT code", "known_error": "In our tests on over 100 crystals, our DFT code's and VASP's mean charges of an element differed by 0.01 e in the median, and by about 0.3 e at most, in perchlorates, where our DFT code's match a calculation with all the electrons."}, "notes": ["A Bader charge is not an oxidation state: in a salt it's usually smaller, and in an alloy it also counts how the atoms share the space.", "Our own script averages the atoms' charges, and gives any maximum of the density on a bond between two like atoms of a non-metal or metalloid to those atoms.", "Electrons between the atoms, as in an electride, count as an atom's unless the density has a maximum there.", "The values leave out spin–orbit coupling."], "structure": {"cell": {"a": 5.779, "b": 11.534, "c": 4.058}, "sites": [["Ag", "2a", 0, 0, 0], ["Ag", "4g", 0.0207, 0.2531, 0], ["Ag", "4h", 0.2321, 0.8722, 0.5], ["Au", "4h", 0.2272, 0.618, 0.5], ["Zn", "2c", 0, 0.5, 0]], "relaxed_in": "r²SCAN", "starting_structure": "a calculated one from the Alexandria database"}, "values": {"mean_charges_e": {"Ag": 0.08, "Au": -0.45, "Zn": 0.5}, "mean_basin_volumes_Å3": {"Ag": 16.4, "Au": 20.1, "Zn": 12.8}}, "ground_state": {"method": "r²SCAN", "program": "our DFT code", "energy_above_hull_meV_per_atom": 17, "magnetic_order": "none"}, "run_times": {"this_property": ["Our DFT code, r²SCAN single point with Bader charges (16 atoms, 324 k-points): 25 s on 16 vCPUs (AMD EPYC)."]}}